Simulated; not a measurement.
{"formula": "AgMnTiS4", "space_group": "Imma", "property": "lattice thermal conductivity", "of": {"temperature_K": 300}, "method": {"name": "harmonic phonons by finite displacements in r²SCAN", "program": "Our DFT code for the forces and phonopy 4.13 for the interpolation, with our own scripts for the force constants and sums", "known_error": "In our tests of r²SCAN, 11 of 136 crystals with a measured structure had an imaginary mode, and in 7 crystals whose lowest mode was at 20i to 73i cm⁻¹, VASP's lay within 9 cm⁻¹ of it."}, "notes": ["The electrons are smeared by 0.15 eV, which weakens any anomaly that comes from the Fermi surface.", "The k-points can move a metal's low modes far: in our tests a denser mesh raised one by half in one metal, and made a large imaginary one real in another.", "Wavevectors q are in the reciprocal axes of the conventional cell.", "The remaining notes are on the crystal's structure and ground state.", "Without a U, r²SCAN can turn an insulating sulfide or selenide with moments into a metal, as r²SCAN did GaV₄S₈ in our tests, though most such metals had no gap in HSE06 either.", "r²SCAN can give a metal moments that are too large, or that the real one lacks, and can choose the wrong order."], "caution": "Some of these results are doubtful; see the notes after them.", "values": {"conductivity_W_per_m_K": null}, "structure": {"cell": {"a": 7.223, "b": 7.412, "c": 10.192}, "sites": [["Ag", "4e", 0, 0.25, 0.6271], ["Mn", "4a", 0, 0, 0], ["Ti", "4c", 0.25, 0.25, 0.25], ["S", "8h", 0, 0.0256, 0.2388], ["S", "8i", 0.2245, 0.25, 0.0131]], "relaxed_in": "r²SCAN", "starting_structure": "a calculated one, made by putting other elements into a structure from the Materials Project or the Crystallography Open Database and relaxing it with the learned potential PET-OMat"}, "ground_state": {"method": "r²SCAN", "program": "our DFT code", "energy_above_hull_meV_per_atom": 3, "magnetic_order": "ferromagnetic"}, "notes_on_the_results": {"notes": ["No conductivity was calculated, since the Boltzmann equation needs every phonon to be real.", "There are imaginary modes at 1 of the 5 wavevectors that were calculated. The lowest calculated mode is 30i cm⁻¹ at the zone-boundary point q = (0, 0, 1). It has 81% of its kinetic energy on S and 16% on Ag. S moves furthest. So in r²SCAN the crystal would distort at 0 K, but that functional can invent such a mode in a magnetic metal. In our test it gave a stable ferromagnet (hcp Co) a mode of about 250i cm⁻¹ in two codes, where PBEsol has a real one at 266 cm⁻¹."]}, "run_times": {"this_property": ["Our DFT code, r²SCAN single point, 87 runs (spin-polarised): from 13 s (14 atoms, 6×6×6 k-mesh) to 9.6 min (28 atoms, 256 k-points) on 16 vCPUs, summing to 2.9 h.", "phonopy, phonon spectrum and thermal properties from given force constants (14 atoms): 2 s on 4 vCPUs (AMD EPYC).", "phonopy, phonon density of states from given force constants (14 atoms): 2 s on 4 vCPUs (AMD EPYC).", "Together these used 46 vCPU-hours."]}}